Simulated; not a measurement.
{"formula": "SrLaAgTe2S", "space_group": "Cmcm", "property": "band gap", "method": {"name": "HSE06, without phonons or spin–orbit coupling, but for the values that name the coupling", "program": "dft", "known_error": "In our tests on 80 compounds of Cu or Ag, HSE06 missed the measured gap by 0.35 eV on average, and was usually too narrow."}, "notes": ["The change that spin–orbit coupling makes to the gap is from HSE06 made self-consistent with it.", "Coordinates of k are in the reciprocal axes of the conventional cell."], "values": {"band_gap_eV": 1.54, "gap_type": "indirect", "valence_top_at": "Γ", "conduction_bottom_at": "zone-boundary point k = (0, 1, 0)", "least_direct_gap_eV": 1.94, "least_direct_gap_at": "Γ", "band_gap_with_spin_orbit_eV": 1.35, "least_direct_gap_with_spin_orbit_eV": 1.76}, "structure": {"cell": {"a": 4.44, "b": 14.531, "c": 10.882}, "sites": [["Ag", "4c", 0, 0.4805, 0.25], ["Sr", "4c", 0, 0.7257, 0.25], ["La", "4a", 0, 0, 0], ["Te", "8f", 0, 0.3483, 0.0644], ["S", "4c", 0, 0.0779, 0.25]], "relaxed_in": "r²SCAN+rVV10", "starting_structure": "a calculated one from the Open Quantum Materials Database"}, "ground_state": {"method": "r²SCAN+rVV10", "program": "dft", "energy_above_hull_meV_per_atom": 58, "band_gap_eV": 1.26, "band_gap_with_spin_orbit_eV": 1.11, "magnetic_order": "none"}, "run_times": {"this_property": ["HSE06 single point with band energies (12 atoms, 48 k-points, bands at 1 k-point): 26 s on 16 vCPUs (AMD EPYC).", "HSE06 single point (12 atoms, 12 k-points): 14 s on 16 vCPUs (AMD EPYC).", "HSE06+SOC single point (12 atoms, 12 k-points): 79 s on 16 vCPUs (AMD EPYC).", "Together these used 32 vCPU-minutes."]}}